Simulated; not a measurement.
{"material": "amorphous La₀.₈Zr₀.₂O₁.₆ on 4H-SiC", "family": "amorphous insulators on GaN and silicon carbide", "design": {"channel": "4H-SiC", "host": "La", "guest": "Zr", "share": 0.2, "nitrogen": 0}, "what": "one periodic stack of partly crystallised La₀.₈Zr₀.₂O₁.₆ and 4H-SiC(0001), with two interfaces", "formula": "La28Zr7C120H24O68Si120", "method": "Quenched from the melt with the learned potential PET-MAD, and partly relaxed in r²SCAN with the channel's inner planes held. The barriers use this stack's line-up, HSE06 edges for the channel, and dielectric-dependent PBE0 edges for the vibrating glass. The channel is two mirrored halves, whose backs are capped with hydrogen and face each other across a gap.", "check_against_measurements": {"summary": "Barriers for holes were compared with 18 photoemission values from three groups, mostly of simple oxides on GaN. A change of insulator within one group's values was 0.63 eV off, against 1.03 eV for predicting no change, but among the metal oxides alone it was hardly better than predicting no change. Barriers for electrons failed the same check (1.6 eV off, no better than no change), and oxynitrides, the interface's own dipole and the other properties are unchecked.", "properties": {"barrier for holes": {"bar": "missed, with an error in a change of 0.63 eV, where 0.5 was allowed and predicting no change gives 1.03", "least_change_taken_as_resolved": "0.65 eV"}}, "failed": {"barrier for electrons": "an error in a change of 1.63 eV, against a bar of 0.50 and 1.60 for predicting no change"}}, "known_limit": "Against 12 measured cases on GaN and SiC, ten of this method's conduction edges were within about 0.8 eV, as often high as low. MgO's was about 3 eV too low, and that of an oxide of Al and Ti 1.5 eV too high. So a change in the barrier for electrons between insulators was no better than predicting none.", "caveats": ["By our own rule, a cell is partly crystallised if its cations' strongest Bragg peak is over half a perfect crystal's. Glassy ones have 0.15 to 0.4 of it, and some lie between.", "The hybrid's gaps of these glasses can miss those of real films by about 2 eV either way. Silica's is 9.9 eV against a measured 8.9 (Afanas'ev and Stesmans, 2000), and MgO's barriers on GaN are 2.3 eV for holes and 0.1 for electrons, against a measured 1.2 and 2.8 (Supardan and colleagues, 2019)."], "caution": "Some of these results are doubtful; see the notes after them.", "quench_ps": 13.8, "partly_crystallised": true, "strongest_bragg_peak_of_the_cations": 0.548, "barriers_ev": {"electrons": 0.173, "holes": 2.165}, "r2scan_gap_at_one_k_point_ev": 1.243, "largest_force_left_ev_angstrom": 0.031, "structure_from_learned_potential": {"lattice_angstrom": [[9.228, 5.328, 0.0], [-9.228, 5.328, 0.0], [0.0, 0.0, 46.036]], "sites_fractional": [["Si", 0.9968, 0.5025, 0.5962], ["Si", 0.1645, 0.8367, 0.5978], ["Si", 0.9982, 0.0038, 0.5959], ["Si", 0.1646, 0.3361, 0.5943], ["Si", 0.3326, 0.6677, 0.596], ["Si", 0.3322, 0.1735, 0.5941], ["Si", 0.5027, 0.5026, 0.5947], ["Si", 0.6689, 0.8367, 0.5963], ["Si", 0.4977, 0.0041, 0.5971], ["Si", 0.6632, 0.3357, 0.5947], ["Si", 0.8329, 0.6675, 0.5922], ["Si", 0.8314, 0.1707, 0.5965], ["C", 0.1659, 0.67, 0.5828], ["C", 0.3308, 0.0023, 0.5824], ["C", 0.163, 0.1686, 0.581], ["C", 0.3341, 0.5023, 0.5815], ["C", 0.5001, 0.836, 0.5829], ["C", 0.4996, 0.3371, 0.5803], ["C", 0.6666, 0.6701, 0.5811], ["C", 0.8324, 0.0035, 0.582], ["C", 0.6645, 0.1682, 0.5819], ["C", 0.832, 0.501, 0.5807], ["C", 0.0005, 0.8374, 0.5819], ["C", 0.9981, 0.3363, 0.5817], ["Si", 0.1667, 0.6675, 0.5414], ["Si", 0.3328, 0.9998, 0.5413], ["Si", 0.1655, 0.1667, 0.5404], ["Si", 0.3334, 0.5004, 0.5407], ["Si", 0.5001, 0.8341, 0.5414], ["Si", 0.4999, 0.3339, 0.5401], ["Si", 0.6668, 0.6673, 0.5403], ["Si", 0.833, 0.0008, 0.5411], ["Si", 0.6661, 0.1664, 0.5411], ["Si", 0.8333, 0.5, 0.5402], ["Si", 0.0003, 0.8339, 0.5407], ["Si", 0.9993, 0.3337, 0.5409], ["C", 0.1667, 0.5, 0.527], ["C", 0.3333, 0.8333, 0.527], ["C", 0.1667, 1.0, 0.527], ["C", 0.3333, 0.3333, 0.527], ["C", 0.5, 0.6667, 0.527], ["C", 0.5, 0.1667, 0.527], ["C", 0.6667, 0.5, 0.527], ["C", 0.8333, 0.8333, 0.527], ["C", 0.6667, 1.0, 0.527], ["C", 0.8333, 0.3333, 0.527], ["C", 0.0, 0.6667, 0.527], ["C", 0.0, 0.1667, 0.527], ["Si", 0.1667, 0.5, 0.4859], ["Si", 0.3333, 0.8333, 0.4859], ["Si", 0.1667, 1.0, 0.4859], ["Si", 0.3333, 0.3333, 0.4859], ["Si", 0.5, 0.6667, 0.4859], ["Si", 0.5, 0.1667, 0.4859], ["Si", 0.6667, 0.5, 0.4859], ["Si", 0.8333, 0.8333, 0.4859], ["Si", 0.6667, 1.0, 0.4859], ["Si", 0.8333, 0.3333, 0.4859], ["Si", 0.0, 0.6667, 0.4859], ["Si", 0.0, 0.1667, 0.4859], ["C", 0.1667, 0.6667, 0.4722], ["C", 0.3333, 0.0, 0.4722], ["C", 0.1667, 0.1667, 0.4722], ["C", 0.3333, 0.5, 0.4722], ["C", 0.5, 0.8333, 0.4722], ["C", 0.5, 0.3333, 0.4722], ["C", 0.6667, 0.6667, 0.4722], ["C", 0.8333, 0.0, 0.4722], ["C", 0.6667, 0.1667, 0.4722], ["C", 0.8333, 0.5, 0.4722], ["C", 0.0, 0.8333, 0.4722], ["C", 0.0, 0.3333, 0.4722], ["Si", 0.1667, 0.6667, 0.4312], ["Si", 0.3333, 0.0, 0.4312], ["Si", 0.1667, 0.1667, 0.4312], ["Si", 0.3333, 0.5, 0.4312], ["Si", 0.5, 0.8333, 0.4312], ["Si", 0.5, 0.3333, 0.4312], ["Si", 0.6667, 0.6667, 0.4312], ["Si", 0.8333, 0.0, 0.4312], ["Si", 0.6667, 0.1667, 0.4312], ["Si", 0.8333, 0.5, 0.4312], ["Si", 0.0, 0.8333, 0.4312], ["Si", 0.0, 0.3333, 0.4312], ["C", 1.0, 0.5, 0.4176], ["C", 0.1667, 0.8333, 0.4176], ["C", 0.0, 0.0, 0.4176], ["C", 0.1667, 0.3333, 0.4176], ["C", 0.3333, 0.6667, 0.4176], ["C", 0.3333, 0.1667, 0.4176], ["C", 0.5, 0.5, 0.4176], ["C", 0.6667, 0.8333, 0.4176], ["C", 0.5, 1.0, 0.4176], ["C", 0.6667, 0.3333, 0.4176], ["C", 0.8333, 0.6667, 0.4176], ["C", 0.8333, 0.1667, 0.4176], ["Si", 1.0, 0.5, 0.3765], ["Si", 0.1667, 0.8333, 0.3765], ["Si", 0.0, 0.0, 0.3765], ["Si", 0.1667, 0.3333, 0.3765], ["Si", 0.3333, 0.6667, 0.3765], ["Si", 0.3333, 0.1667, 0.3765], ["Si", 0.5, 0.5, 0.3765], ["Si", 0.6667, 0.8333, 0.3765], ["Si", 0.5, 1.0, 0.3765], ["Si", 0.6667, 0.3333, 0.3765], ["Si", 0.8333, 0.6667, 0.3765], ["Si", 0.8333, 0.1667, 0.3765], ["C", 0.1667, 0.6667, 0.3628], ["C", 0.3333, 0.0, 0.3628], ["C", 0.1667, 0.1667, 0.3628], ["C", 0.3333, 0.5, 0.3628], ["C", 0.5, 0.8333, 0.3628], ["C", 0.5, 0.3333, 0.3628], ["C", 0.6667, 0.6667, 0.3628], ["C", 0.8333, 0.0, 0.3628], ["C", 0.6667, 0.1667, 0.3628], ["C", 0.8333, 0.5, 0.3628], ["C", 0.0, 0.8333, 0.3628], ["C", 0.0, 0.3333, 0.3628], ["H", 0.1667, 0.6667, 0.3396], ["H", 0.3333, 0.0, 0.3396], ["H", 0.1667, 0.1667, 0.3396], ["H", 0.3333, 0.5, 0.3396], ["H", 0.5, 0.8333, 0.3396], ["H", 0.5, 0.3333, 0.3396], ["H", 0.6667, 0.6667, 0.3396], ["H", 0.8333, 0.0, 0.3396], ["H", 0.6667, 0.1667, 0.3396], ["H", 0.8333, 0.5, 0.3396], ["H", 0.0, 0.8333, 0.3396], ["H", 0.0, 0.3333, 0.3396], ["Si", 0.0, 0.4974, 0.9994], ["Si", 0.1676, 0.8322, 0.9987], ["Si", 0.0019, 0.9987, 0.9996], ["Si", 0.1618, 0.3294, 1.0], ["Si", 0.3319, 0.6612, 0.0001], ["Si", 0.337, 0.1697, 0.9996], ["Si", 0.5038, 0.5006, 0.9999], ["Si", 0.6655, 0.8324, 0.9991], ["Si", 0.4984, 0.9972, 0.0006], ["Si", 0.6683, 0.3365, 0.0008], ["Si", 0.836, 0.668, 0.9992], ["Si", 0.8292, 0.1631, 0.0002], ["C", 0.1665, 0.6651, 0.013], ["C", 0.3325, 0.9998, 0.0131], ["C", 0.1676, 0.166, 0.0131], ["C", 0.333, 0.4955, 0.0131], ["C", 0.4989, 0.8305, 0.0135], ["C", 0.5017, 0.3347, 0.014], ["C", 0.6689, 0.6678, 0.0131], ["C", 0.8333, 0.9982, 0.013], ["C", 0.6648, 0.1664, 0.0136], ["C", 0.8358, 0.5019, 0.0134], ["C", 0.0016, 0.8325, 0.0131], ["C", 0.9969, 0.3305, 0.0136], ["Si", 0.1665, 0.6666, 0.0543], ["Si", 0.3328, 0.9998, 0.0544], ["Si", 0.1668, 0.1665, 0.0545], ["Si", 0.3333, 0.499, 0.0545], ["Si", 0.4998, 0.8327, 0.0546], ["Si", 0.5001, 0.3335, 0.0549], ["Si", 0.6672, 0.6671, 0.0544], ["Si", 0.8333, 0.9996, 0.0544], ["Si", 0.6663, 0.1667, 0.0547], ["Si", 0.8341, 0.5007, 0.0546], ["Si", 0.0003, 0.833, 0.0544], ["Si", 0.9994, 0.3329, 0.0547], ["C", 0.1667, 0.5, 0.0682], ["C", 0.3333, 0.8333, 0.0682], ["C", 0.1667, 1.0, 0.0682], ["C", 0.3333, 0.3333, 0.0682], ["C", 0.5, 0.6667, 0.0682], ["C", 0.5, 0.1667, 0.0682], ["C", 0.6667, 0.5, 0.0682], ["C", 0.8333, 0.8333, 0.0682], ["C", 0.6667, 1.0, 0.0682], ["C", 0.8333, 0.3333, 0.0682], ["C", 0.0, 0.6667, 0.0682], ["C", 0.0, 0.1667, 0.0682], ["Si", 0.1667, 0.5, 0.1094], ["Si", 0.3333, 0.8333, 0.1094], ["Si", 0.1667, 1.0, 0.1094], ["Si", 0.3333, 0.3333, 0.1094], ["Si", 0.5, 0.6667, 0.1094], ["Si", 0.5, 0.1667, 0.1094], ["Si", 0.6667, 0.5, 0.1094], ["Si", 0.8333, 0.8333, 0.1094], ["Si", 0.6667, 1.0, 0.1094], ["Si", 0.8333, 0.3333, 0.1094], ["Si", 0.0, 0.6667, 0.1094], ["Si", 0.0, 0.1667, 0.1094], ["C", 0.1667, 0.6667, 0.1231], ["C", 0.3333, 0.0, 0.1231], ["C", 0.1667, 0.1667, 0.1231], ["C", 0.3333, 0.5, 0.1231], ["C", 0.5, 0.8333, 0.1231], ["C", 0.5, 0.3333, 0.1231], ["C", 0.6667, 0.6667, 0.1231], ["C", 0.8333, 0.0, 0.1231], ["C", 0.6667, 0.1667, 0.1231], ["C", 0.8333, 0.5, 0.1231], ["C", 0.0, 0.8333, 0.1231], ["C", 0.0, 0.3333, 0.1231], ["Si", 0.1667, 0.6667, 0.1641], ["Si", 0.3333, 0.0, 0.1641], ["Si", 0.1667, 0.1667, 0.1641], ["Si", 0.3333, 0.5, 0.1641], ["Si", 0.5, 0.8333, 0.1641], ["Si", 0.5, 0.3333, 0.1641], ["Si", 0.6667, 0.6667, 0.1641], ["Si", 0.8333, 0.0, 0.1641], ["Si", 0.6667, 0.1667, 0.1641], ["Si", 0.8333, 0.5, 0.1641], ["Si", 0.0, 0.8333, 0.1641], ["Si", 0.0, 0.3333, 0.1641], ["C", 1.0, 0.5, 0.1776], ["C", 0.1667, 0.8333, 0.1776], ["C", 0.0, 0.0, 0.1776], ["C", 0.1667, 0.3333, 0.1776], ["C", 0.3333, 0.6667, 0.1776], ["C", 0.3333, 0.1667, 0.1776], ["C", 0.5, 0.5, 0.1776], ["C", 0.6667, 0.8333, 0.1776], ["C", 0.5, 1.0, 0.1776], ["C", 0.6667, 0.3333, 0.1776], ["C", 0.8333, 0.6667, 0.1776], ["C", 0.8333, 0.1667, 0.1776], ["Si", 1.0, 0.5, 0.2188], ["Si", 0.1667, 0.8333, 0.2188], ["Si", 0.0, 0.0, 0.2188], ["Si", 0.1667, 0.3333, 0.2188], ["Si", 0.3333, 0.6667, 0.2188], ["Si", 0.3333, 0.1667, 0.2188], ["Si", 0.5, 0.5, 0.2188], ["Si", 0.6667, 0.8333, 0.2188], ["Si", 0.5, 1.0, 0.2188], ["Si", 0.6667, 0.3333, 0.2188], ["Si", 0.8333, 0.6667, 0.2188], ["Si", 0.8333, 0.1667, 0.2188], ["C", 0.1667, 0.6667, 0.2325], ["C", 0.3333, 0.0, 0.2325], ["C", 0.1667, 0.1667, 0.2325], ["C", 0.3333, 0.5, 0.2325], ["C", 0.5, 0.8333, 0.2325], ["C", 0.5, 0.3333, 0.2325], ["C", 0.6667, 0.6667, 0.2325], ["C", 0.8333, 0.0, 0.2325], ["C", 0.6667, 0.1667, 0.2325], ["C", 0.8333, 0.5, 0.2325], ["C", 0.0, 0.8333, 0.2325], ["C", 0.0, 0.3333, 0.2325], ["H", 0.1667, 0.6667, 0.2557], ["H", 0.3333, 0.0, 0.2557], ["H", 0.1667, 0.1667, 0.2557], ["H", 0.3333, 0.5, 0.2557], ["H", 0.5, 0.8333, 0.2557], ["H", 0.5, 0.3333, 0.2557], ["H", 0.6667, 0.6667, 0.2557], ["H", 0.8333, 0.0, 0.2557], ["H", 0.6667, 0.1667, 0.2557], ["H", 0.8333, 0.5, 0.2557], ["H", 0.0, 0.8333, 0.2557], ["H", 0.0, 0.3333, 0.2557], ["Zr", 0.3443, 0.4743, 0.6553], ["O", 0.982, 0.4945, 0.7878], ["La", 0.5065, 0.5491, 0.7959], ["O", 0.6895, 0.8118, 0.804], ["O", 0.9806, 0.8143, 0.8175], ["O", 0.8851, 0.9637, 0.8669], ["La", 0.3027, 0.8839, 0.7382], ["O", 0.3294, 0.6477, 0.9647], ["O", 0.5114, 0.5131, 0.6302], ["O", 0.4595, 0.5247, 0.7412], ["La", 0.1448, 0.6546, 0.6682], ["La", 0.7384, 0.0597, 0.8564], ["O", 0.0335, 0.9818, 0.6915], ["O", 0.8154, 0.1559, 0.9644], ["La", 0.7085, 0.3239, 0.8002], ["La", 0.547, 0.8811, 0.6673], ["O", 0.1527, 0.8367, 0.6333], ["O", 0.8271, 0.5343, 0.832], ["O", 0.2142, 0.2162, 0.828], ["Zr", 0.0976, 0.1563, 0.8682], ["O", 0.6698, 0.6647, 0.9081], ["La", 0.3178, 0.5795, 0.8578], ["O", 0.8358, 0.6675, 0.9628], ["La", 0.5072, 0.3158, 0.7342], ["O", 0.4917, 0.847, 0.8504], ["O", 0.5049, 0.1319, 0.836], ["La", 0.7468, 0.1178, 0.739], ["O", 0.5024, 0.0753, 0.7656], ["O", 0.0217, 0.2144, 0.7322], ["O", 0.9987, 0.4902, 0.9637], ["La", 0.2715, 0.0853, 0.7952], ["O", 0.3638, 0.6204, 0.6855], ["O", 0.6703, 0.35, 0.9651], ["O", 0.6608, 0.8325, 0.9633], ["O", 0.0388, 0.067, 0.782], ["O", 0.2763, 0.3187, 0.6855], ["O", 0.3752, 0.9533, 0.9095], ["Zr", 0.8739, 0.8508, 0.7844], ["O", 0.8211, 0.465, 0.9132], ["O", 0.27, 0.602, 0.9075], ["La", 0.4582, 0.3145, 0.8623], ["O", 0.0628, 0.1581, 0.9123], ["O", 0.4918, 0.0048, 0.6324], ["O", 0.6789, 0.8327, 0.6316], ["O", 0.2806, 0.3648, 0.8798], ["O", 0.488, 0.3261, 0.7886], ["La", 0.9975, 0.1776, 0.6677], ["O", 0.7416, 0.3457, 0.7466], ["O", 0.2571, 0.845, 0.8021], ["O", 0.5061, 0.3405, 0.9125], ["O", 0.8345, 0.1782, 0.6317], ["Zr", 0.0516, 0.0391, 0.7335], ["O", 0.9838, 0.504, 0.631], ["La", 0.1988, 0.0268, 0.9296], ["La", 0.3208, 0.0864, 0.6685], ["O", 0.4963, 0.9916, 0.965], ["O", 0.1462, 0.324, 0.9643], ["O", 0.9944, 0.0014, 0.6313], ["La", 0.3161, 0.9185, 0.8608], ["O", 0.2785, 0.5143, 0.8066], ["Zr", 0.6277, 0.7318, 0.7324], ["La", 0.841, 0.9065, 0.9274], ["O", 0.3369, 0.8916, 0.6897], ["La", 0.0602, 0.6567, 0.9259], ["La", 0.056, 0.2907, 0.8023], ["Zr", 0.6861, 0.5183, 0.9345], ["O", 0.7678, 0.1379, 0.8009], ["O", 0.733, 0.095, 0.9054], ["O", 0.037, 0.8441, 0.7529], ["O", 0.1679, 0.3431, 0.63], ["La", 0.4652, 0.8079, 0.9318], ["O", 0.3477, 0.1805, 0.964], ["O", 0.5258, 0.8423, 0.7444], ["O", 0.8206, 0.9252, 0.7445], ["O", 0.5447, 0.5507, 0.846], ["O", 0.7484, 0.0983, 0.6908], ["O", 0.8961, 0.6045, 0.6865], ["O", 0.6794, 0.7572, 0.6917], ["La", 0.9542, 0.2955, 0.9304], ["O", 0.0066, 0.9936, 0.9641], ["O", 0.1673, 0.8311, 0.9628], ["O", 0.3311, 0.6566, 0.6316], ["La", 0.8596, 0.7789, 0.6596], ["O", 0.5419, 0.2357, 0.6921], ["Zr", 0.0433, 0.657, 0.8162], ["La", 0.7774, 0.333, 0.6669], ["La", 0.5196, 0.9153, 0.7979], ["O", 0.1416, 0.6637, 0.853], ["O", 0.2426, 0.0837, 0.876], ["La", 0.9179, 0.5918, 0.7373], ["O", 0.0476, 0.4067, 0.6837], ["O", 0.2695, 0.1125, 0.7399], ["O", 0.7371, 0.6535, 0.7608], ["O", 0.5182, 0.5051, 0.9639], ["O", 0.6606, 0.3436, 0.6292], ["O", 0.1503, 0.6429, 0.7267], ["O", 0.3324, 0.195, 0.6284], ["La", 0.8014, 0.7063, 0.8613], ["La", 0.326, 0.422, 0.9309], ["O", 0.9872, 0.2548, 0.8506], ["La", 0.5821, 0.1715, 0.9306], ["La", 0.215, 0.4606, 0.723], ["O", 0.9916, 0.8127, 0.9057]]}, "structure_after_r2scan": {"lattice_angstrom": [[9.228, 5.328, 0.0], [-9.228, 5.328, 0.0], [0.0, 0.0, 46.036]], "sites_fractional": [["Si", 0.9984, 0.501, 0.5961], ["Si", 0.1661, 0.8335, 0.5982], ["Si", 0.9989, 0.0033, 0.596], ["Si", 0.1637, 0.3346, 0.5943], ["Si", 0.3346, 0.6659, 0.5963], ["Si", 0.3328, 0.175, 0.5948], ["Si", 0.5044, 0.5008, 0.5945], ["Si", 0.6718, 0.8374, 0.5962], ["Si", 0.4989, 0.0029, 0.5977], ["Si", 0.6625, 0.3335, 0.595], ["Si", 0.833, 0.6658, 0.5859], ["Si", 0.8326, 0.1697, 0.5965], ["C", 0.1675, 0.6685, 0.583], ["C", 0.3311, 0.0022, 0.5834], ["C", 0.1635, 0.1676, 0.5812], ["C", 0.335, 0.5003, 0.5817], ["C", 0.5015, 0.8352, 0.5833], ["C", 0.5005, 0.3357, 0.5803], ["C", 0.6674, 0.6694, 0.5808], ["C", 0.8339, 0.0033, 0.5819], ["C", 0.6652, 0.1672, 0.5823], ["C", 0.8325, 0.499, 0.5807], ["C", 0.0009, 0.8351, 0.5824], ["C", 0.9984, 0.3356, 0.5816], ["Si", 0.1675, 0.6672, 0.5415], ["Si", 0.3333, 1.0, 0.5417], ["Si", 0.1656, 0.1669, 0.5406], ["Si", 0.3332, 0.4995, 0.5408], ["Si", 0.5005, 0.8344, 0.5416], ["Si", 0.4995, 0.333, 0.5402], ["Si", 0.6659, 0.667, 0.5394], ["Si", 0.8333, 0.0014, 0.5411], ["Si", 0.6657, 0.1659, 0.5413], ["Si", 0.8331, 0.4987, 0.5395], ["Si", 0.0011, 0.8344, 0.54], ["Si", 0.9997, 0.3336, 0.5409], ["C", 0.1667, 0.5, 0.527], ["C", 0.3333, 0.8333, 0.527], ["C", 0.1667, 1.0, 0.527], ["C", 0.3333, 0.3333, 0.527], ["C", 0.5, 0.6667, 0.527], ["C", 0.5, 0.1667, 0.527], ["C", 0.6667, 0.5, 0.527], ["C", 0.8333, 0.8333, 0.527], ["C", 0.6667, 1.0, 0.527], ["C", 0.8333, 0.3333, 0.527], ["C", 0.0, 0.6667, 0.527], ["C", 0.0, 0.1667, 0.527], ["Si", 0.1667, 0.5, 0.4859], ["Si", 0.3333, 0.8333, 0.4859], ["Si", 0.1667, 1.0, 0.4859], ["Si", 0.3333, 0.3333, 0.4859], ["Si", 0.5, 0.6667, 0.4859], ["Si", 0.5, 0.1667, 0.4859], ["Si", 0.6667, 0.5, 0.4859], ["Si", 0.8333, 0.8333, 0.4859], ["Si", 0.6667, 1.0, 0.4859], ["Si", 0.8333, 0.3333, 0.4859], ["Si", 0.0, 0.6667, 0.4859], ["Si", 0.0, 0.1667, 0.4859], ["C", 0.1667, 0.6667, 0.4722], ["C", 0.3333, 0.0, 0.4722], ["C", 0.1667, 0.1667, 0.4722], ["C", 0.3333, 0.5, 0.4722], ["C", 0.5, 0.8333, 0.4722], ["C", 0.5, 0.3333, 0.4722], ["C", 0.6667, 0.6667, 0.4722], ["C", 0.8333, 0.0, 0.4722], ["C", 0.6667, 0.1667, 0.4722], ["C", 0.8333, 0.5, 0.4722], ["C", 0.0, 0.8333, 0.4722], ["C", 0.0, 0.3333, 0.4722], ["Si", 0.1667, 0.6667, 0.4312], ["Si", 0.3333, 0.0, 0.4312], ["Si", 0.1667, 0.1667, 0.4312], ["Si", 0.3333, 0.5, 0.4312], ["Si", 0.5, 0.8333, 0.4312], ["Si", 0.5, 0.3333, 0.4312], ["Si", 0.6667, 0.6667, 0.4312], ["Si", 0.8333, 0.0, 0.4312], ["Si", 0.6667, 0.1667, 0.4312], ["Si", 0.8333, 0.5, 0.4312], ["Si", 0.0, 0.8333, 0.4312], ["Si", 0.0, 0.3333, 0.4312], ["C", 1.0, 0.5, 0.4176], ["C", 0.1667, 0.8333, 0.4176], ["C", 0.0, 0.0, 0.4176], ["C", 0.1667, 0.3333, 0.4176], ["C", 0.3333, 0.6667, 0.4176], ["C", 0.3333, 0.1667, 0.4176], ["C", 0.5, 0.5, 0.4176], ["C", 0.6667, 0.8333, 0.4176], ["C", 0.5, 1.0, 0.4176], ["C", 0.6667, 0.3333, 0.4176], ["C", 0.8333, 0.6667, 0.4176], ["C", 0.8333, 0.1667, 0.4176], ["Si", 1.0, 0.5, 0.3765], ["Si", 0.1667, 0.8333, 0.3765], ["Si", 0.0, 0.0, 0.3765], ["Si", 0.1667, 0.3333, 0.3765], ["Si", 0.3333, 0.6667, 0.3765], ["Si", 0.3333, 0.1667, 0.3765], ["Si", 0.5, 0.5, 0.3765], ["Si", 0.6667, 0.8333, 0.3765], ["Si", 0.5, 1.0, 0.3765], ["Si", 0.6667, 0.3333, 0.3765], ["Si", 0.8333, 0.6667, 0.3765], ["Si", 0.8333, 0.1667, 0.3765], ["C", 0.1667, 0.6667, 0.3628], ["C", 0.3333, 0.0, 0.3628], ["C", 0.1667, 0.1667, 0.3628], ["C", 0.3333, 0.5, 0.3628], ["C", 0.5, 0.8333, 0.3628], ["C", 0.5, 0.3333, 0.3628], ["C", 0.6667, 0.6667, 0.3628], ["C", 0.8333, 0.0, 0.3628], ["C", 0.6667, 0.1667, 0.3628], ["C", 0.8333, 0.5, 0.3628], ["C", 0.0, 0.8333, 0.3628], ["C", 0.0, 0.3333, 0.3628], ["H", 0.1667, 0.6667, 0.3396], ["H", 0.3333, 0.0, 0.3396], ["H", 0.1667, 0.1667, 0.3396], ["H", 0.3333, 0.5, 0.3396], ["H", 0.5, 0.8333, 0.3396], ["H", 0.5, 0.3333, 0.3396], ["H", 0.6667, 0.6667, 0.3396], ["H", 0.8333, 0.0, 0.3396], ["H", 0.6667, 0.1667, 0.3396], ["H", 0.8333, 0.5, 0.3396], ["H", 0.0, 0.8333, 0.3396], ["H", 0.0, 0.3333, 0.3396], ["Si", 0.9998, 0.4956, 1.0], ["Si", 0.1662, 0.8298, 0.9997], ["Si", 0.0031, 0.9984, 0.9998], ["Si", 0.1638, 0.3299, 0.0003], ["Si", 0.3306, 0.6627, 0.0006], ["Si", 0.3354, 0.1693, 0.9999], ["Si", 0.5045, 0.5004, 0.9996], ["Si", 0.6676, 0.8324, 0.9995], ["Si", 0.4981, 0.9955, 0.0006], ["Si", 0.667, 0.3335, 0.0012], ["Si", 0.8357, 0.6664, 0.9997], ["Si", 0.8302, 0.164, 0.0004], ["C", 0.1653, 0.6639, 0.0138], ["C", 0.3325, 0.9991, 0.013], ["C", 0.1674, 0.1658, 0.0136], ["C", 0.3342, 0.497, 0.0129], ["C", 0.4998, 0.8301, 0.0137], ["C", 0.5011, 0.3339, 0.014], ["C", 0.6689, 0.6669, 0.0133], ["C", 0.8346, 0.9989, 0.013], ["C", 0.6646, 0.1648, 0.0138], ["C", 0.8349, 0.4997, 0.0135], ["C", 0.0009, 0.8315, 0.0135], ["C", 0.9981, 0.3299, 0.014], ["Si", 0.1661, 0.6662, 0.0546], ["Si", 0.3329, 0.9998, 0.0543], ["Si", 0.1667, 0.1664, 0.0546], ["Si", 0.3337, 0.4992, 0.0544], ["Si", 0.5, 0.8326, 0.0546], ["Si", 0.4999, 0.3335, 0.0548], ["Si", 0.667, 0.6667, 0.0544], ["Si", 0.8336, 0.9997, 0.0543], ["Si", 0.6662, 0.1663, 0.0547], ["Si", 0.8338, 0.5003, 0.0546], ["Si", 0.0, 0.8328, 0.0545], ["Si", 0.9995, 0.3326, 0.0547], ["C", 0.1667, 0.5, 0.0682], ["C", 0.3333, 0.8333, 0.0682], ["C", 0.1667, 1.0, 0.0682], ["C", 0.3333, 0.3333, 0.0682], ["C", 0.5, 0.6667, 0.0682], ["C", 0.5, 0.1667, 0.0682], ["C", 0.6667, 0.5, 0.0682], ["C", 0.8333, 0.8333, 0.0682], ["C", 0.6667, 1.0, 0.0682], ["C", 0.8333, 0.3333, 0.0682], ["C", 0.0, 0.6667, 0.0682], ["C", 0.0, 0.1667, 0.0682], ["Si", 0.1667, 0.5, 0.1094], ["Si", 0.3333, 0.8333, 0.1094], ["Si", 0.1667, 1.0, 0.1094], ["Si", 0.3333, 0.3333, 0.1094], ["Si", 0.5, 0.6667, 0.1094], ["Si", 0.5, 0.1667, 0.1094], ["Si", 0.6667, 0.5, 0.1094], ["Si", 0.8333, 0.8333, 0.1094], ["Si", 0.6667, 1.0, 0.1094], ["Si", 0.8333, 0.3333, 0.1094], ["Si", 0.0, 0.6667, 0.1094], ["Si", 0.0, 0.1667, 0.1094], ["C", 0.1667, 0.6667, 0.1231], ["C", 0.3333, 0.0, 0.1231], ["C", 0.1667, 0.1667, 0.1231], ["C", 0.3333, 0.5, 0.1231], ["C", 0.5, 0.8333, 0.1231], ["C", 0.5, 0.3333, 0.1231], ["C", 0.6667, 0.6667, 0.1231], ["C", 0.8333, 0.0, 0.1231], ["C", 0.6667, 0.1667, 0.1231], ["C", 0.8333, 0.5, 0.1231], ["C", 0.0, 0.8333, 0.1231], ["C", 0.0, 0.3333, 0.1231], ["Si", 0.1667, 0.6667, 0.1641], ["Si", 0.3333, 0.0, 0.1641], ["Si", 0.1667, 0.1667, 0.1641], ["Si", 0.3333, 0.5, 0.1641], ["Si", 0.5, 0.8333, 0.1641], ["Si", 0.5, 0.3333, 0.1641], ["Si", 0.6667, 0.6667, 0.1641], ["Si", 0.8333, 0.0, 0.1641], ["Si", 0.6667, 0.1667, 0.1641], ["Si", 0.8333, 0.5, 0.1641], ["Si", 0.0, 0.8333, 0.1641], ["Si", 0.0, 0.3333, 0.1641], ["C", 1.0, 0.5, 0.1776], ["C", 0.1667, 0.8333, 0.1776], ["C", 0.0, 0.0, 0.1776], ["C", 0.1667, 0.3333, 0.1776], ["C", 0.3333, 0.6667, 0.1776], ["C", 0.3333, 0.1667, 0.1776], ["C", 0.5, 0.5, 0.1776], ["C", 0.6667, 0.8333, 0.1776], ["C", 0.5, 1.0, 0.1776], ["C", 0.6667, 0.3333, 0.1776], ["C", 0.8333, 0.6667, 0.1776], ["C", 0.8333, 0.1667, 0.1776], ["Si", 1.0, 0.5, 0.2188], ["Si", 0.1667, 0.8333, 0.2188], ["Si", 0.0, 0.0, 0.2188], ["Si", 0.1667, 0.3333, 0.2188], ["Si", 0.3333, 0.6667, 0.2188], ["Si", 0.3333, 0.1667, 0.2188], ["Si", 0.5, 0.5, 0.2188], ["Si", 0.6667, 0.8333, 0.2188], ["Si", 0.5, 1.0, 0.2188], ["Si", 0.6667, 0.3333, 0.2188], ["Si", 0.8333, 0.6667, 0.2188], ["Si", 0.8333, 0.1667, 0.2188], ["C", 0.1667, 0.6667, 0.2325], ["C", 0.3333, 0.0, 0.2325], ["C", 0.1667, 0.1667, 0.2325], ["C", 0.3333, 0.5, 0.2325], ["C", 0.5, 0.8333, 0.2325], ["C", 0.5, 0.3333, 0.2325], ["C", 0.6667, 0.6667, 0.2325], ["C", 0.8333, 0.0, 0.2325], ["C", 0.6667, 0.1667, 0.2325], ["C", 0.8333, 0.5, 0.2325], ["C", 0.0, 0.8333, 0.2325], ["C", 0.0, 0.3333, 0.2325], ["H", 0.1667, 0.6667, 0.2557], ["H", 0.3333, 0.0, 0.2557], ["H", 0.1667, 0.1667, 0.2557], ["H", 0.3333, 0.5, 0.2557], ["H", 0.5, 0.8333, 0.2557], ["H", 0.5, 0.3333, 0.2557], ["H", 0.6667, 0.6667, 0.2557], ["H", 0.8333, 0.0, 0.2557], ["H", 0.6667, 0.1667, 0.2557], ["H", 0.8333, 0.5, 0.2557], ["H", 0.0, 0.8333, 0.2557], ["H", 0.0, 0.3333, 0.2557], ["Zr", 0.3466, 0.4514, 0.6539], ["O", 0.9909, 0.4695, 0.789], ["La", 0.5153, 0.5259, 0.796], ["O", 0.6959, 0.7878, 0.802], ["O", 0.9836, 0.7835, 0.8173], ["O", 0.8979, 0.9423, 0.8674], ["La", 0.314, 0.8644, 0.7372], ["O", 0.3216, 0.6556, 0.9653], ["O", 0.5225, 0.5156, 0.6299], ["O", 0.4663, 0.5023, 0.7413], ["La", 0.1459, 0.6324, 0.6678], ["La", 0.7512, 0.041, 0.857], ["O", 0.0372, 0.9638, 0.6911], ["O", 0.8181, 0.162, 0.9646], ["La", 0.7211, 0.3014, 0.8008], ["La", 0.546, 0.8582, 0.6665], ["O", 0.151, 0.829, 0.6337], ["O", 0.8383, 0.5058, 0.834], ["O", 0.2237, 0.1889, 0.8275], ["Zr", 0.1106, 0.1337, 0.868], ["O", 0.6795, 0.6522, 0.9084], ["La", 0.3288, 0.5564, 0.8585], ["O", 0.8346, 0.6631, 0.9635], ["La", 0.5162, 0.2933, 0.7351], ["O", 0.5053, 0.8229, 0.8516], ["O", 0.5335, 0.1126, 0.8382], ["La", 0.7591, 0.0971, 0.7385], ["O", 0.5074, 0.0518, 0.7669], ["O", 0.0319, 0.1951, 0.735], ["O", 0.9999, 0.4838, 0.9645], ["La", 0.2779, 0.0575, 0.795], ["O", 0.3614, 0.594, 0.6843], ["O", 0.6672, 0.3407, 0.9655], ["O", 0.6687, 0.8331, 0.9637], ["O", 0.0456, 0.0393, 0.7819], ["O", 0.2678, 0.2975, 0.6846], ["O", 0.3835, 0.9273, 0.9103], ["Zr", 0.8827, 0.8239, 0.7838], ["O", 0.8356, 0.4572, 0.9144], ["O", 0.2775, 0.5694, 0.9085], ["La", 0.4736, 0.2933, 0.8612], ["O", 0.082, 0.1451, 0.9122], ["O", 0.4933, 0.0018, 0.6332], ["O", 0.6869, 0.8286, 0.6313], ["O", 0.2957, 0.3415, 0.8788], ["O", 0.4985, 0.3027, 0.7906], ["La", 0.9975, 0.1619, 0.6674], ["O", 0.7506, 0.3221, 0.7461], ["O", 0.2676, 0.8243, 0.8051], ["O", 0.522, 0.3216, 0.9122], ["O", 0.8365, 0.1745, 0.6318], ["Zr", 0.0607, 0.0185, 0.7337], ["O", 0.9804, 0.5003, 0.6309], ["La", 0.2151, 0.0097, 0.9302], ["La", 0.3252, 0.0661, 0.6658], ["O", 0.4967, 0.9862, 0.9651], ["O", 0.1532, 0.3247, 0.9646], ["O", 0.9974, 0.9947, 0.6312], ["La", 0.3305, 0.8967, 0.8614], ["O", 0.2884, 0.4918, 0.8072], ["Zr", 0.6365, 0.7103, 0.7322], ["La", 0.8524, 0.8917, 0.9277], ["O", 0.3383, 0.8703, 0.6887], ["La", 0.081, 0.6447, 0.9271], ["La", 0.0656, 0.2658, 0.8017], ["Zr", 0.6982, 0.5068, 0.9351], ["O", 0.7805, 0.1163, 0.8006], ["O", 0.7497, 0.0758, 0.906], ["O", 0.0491, 0.8227, 0.7526], ["O", 0.1629, 0.3408, 0.6302], ["La", 0.4744, 0.7849, 0.9321], ["O", 0.3409, 0.1819, 0.9642], ["O", 0.5364, 0.8215, 0.7438], ["O", 0.831, 0.9001, 0.7435], ["O", 0.5599, 0.5315, 0.846], ["O", 0.7491, 0.0733, 0.6905], ["O", 0.9023, 0.5941, 0.6867], ["O", 0.6814, 0.7353, 0.6911], ["La", 0.9724, 0.2854, 0.9306], ["O", 0.012, 0.994, 0.9644], ["O", 0.1643, 0.8234, 0.9639], ["O", 0.3358, 0.652, 0.6318], ["La", 0.87, 0.7681, 0.6606], ["O", 0.5396, 0.2157, 0.6917], ["Zr", 0.0526, 0.6313, 0.8176], ["La", 0.7742, 0.3153, 0.6665], ["La", 0.5312, 0.8944, 0.7984], ["O", 0.1503, 0.6417, 0.8548], ["O", 0.2573, 0.0626, 0.8757], ["La", 0.9287, 0.5681, 0.7372], ["O", 0.0308, 0.3848, 0.6861], ["O", 0.2779, 0.0944, 0.7403], ["O", 0.7463, 0.6271, 0.7602], ["O", 0.5204, 0.5037, 0.9635], ["O", 0.6639, 0.3465, 0.6295], ["O", 0.1629, 0.6238, 0.7279], ["O", 0.3339, 0.2046, 0.6292], ["La", 0.8131, 0.6833, 0.8624], ["La", 0.3333, 0.3844, 0.9304], ["O", 0.0011, 0.2327, 0.8503], ["La", 0.6047, 0.1589, 0.9313], ["La", 0.2223, 0.4391, 0.7226], ["O", 0.0073, 0.7992, 0.9074]]}, "definitions": "The barrier for holes is the channel's valence edge less the insulator's, and that for electrons is the insulator's conduction edge less the channel's. By our own rule, the glass's valence edge passes over one filled level for every 20 anions, which in oxides usually puts it 0.2 to 0.7 eV under the highest, and with nitrogen can put it further. Its conduction edge passes over up to as many empty levels that are spread over fewer than ten atoms.", "notes_on_the_results": {"caveats": ["Half or more of this design's stacks partly crystallised, so its mean barriers aren't those of a wholly amorphous insulator."]}, "run_times": ["r²SCAN and HSE06 on the channel's crystal (8 atoms): 8 s on 16 vCPUs (Intel Xeon).", "melt, quench and vibrations of the glass with PET-MAD, 6 runs (91 atoms): 1,679 to 1,784 s each on 4 vCPUs (AMD EPYC).", "r²SCAN relaxation of the glass in the DFT code, 6 runs (91 atoms): 136 to 759 s each on 16 vCPUs (AMD EPYC, Intel Xeon).", "levels of the glass in the DFT code, once with HSE06 and twice with dielectric-dependent PBE0, 6 runs (91 atoms): 269 to 463 s each on 16 vCPUs (AMD EPYC, Intel Xeon).", "melt and quench of the insulator on the channel with PET-MAD, 10 runs (271 atoms): 779 to 1,864 s each on 16 vCPUs (AMD EPYC, Intel Xeon).", "r²SCAN relaxation of the stack in the DFT code, 10 runs (367 atoms): 236 to 747 s each on 16 vCPUs (AMD EPYC, Intel Xeon)."]}